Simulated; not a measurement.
{"formula": "In4Sb3As", "space_group": "P-43m", "property": "dilute substitutional solute", "of": {"solute": "Cu"}, "method": {"name": "r²SCAN+rVV10 supercell, relaxed in a fixed cell and corrected for its strain", "program": "dft", "known_error": "In pure non-magnetic metals, plain r²SCAN missed 22 measured heats of solution by 0.13 eV on average and up to 0.5, 32 changes of volume by 0.6 Å³ and up to 3.8, with transition metals' the worst, and 18 bindings with a vacancy by 0.07 eV and up to 0.2, and all three heats at saturation were 0.3 to 0.7 eV too high; no compound was checked."}, "notes": ["One atom of Cu took the place of one of In or Sb or As in a supercell of 48 atoms that repeats every 11.1 Å, and the atoms were relaxed in the fixed cell. Each of three unlike sites was calculated.", "No site between the atoms was calculated. Each relaxation kept its starting symmetry, so a lower form with less would have been missed. Zero-point motion and the entropy of vibrations are left out.", "The values leave out spin–orbit coupling."], "caution": "Some of these results are doubtful; see the notes after them.", "values": {"replaces": "In", "heat_of_solution_from_its_element_eV": 1.12, "chemical_potential_of_the_replaced_atom_for_that_heat_from_its_element_eV": -0.4, "heat_of_solution_at_saturation_eV": 1.12, "change_of_volume_Å3_per_solute_atom": -24.3}, "structure": {"cell": {"a": 6.413}, "sites": [["In", "4e", 0.2413, 0.2413, 0.2413], ["Sb", "3c", 0, 0.5, 0.5], ["As", "1a", 0, 0, 0]], "relaxed_in": "r²SCAN+rVV10", "starting_structure": "an ordered model of a disordered alloy, made by putting other elements into a structure from the Materials Project or the Crystallography Open Database and relaxing it with the learned potential PET-OMat"}, "ground_state": {"method": "r²SCAN+rVV10", "program": "dft", "energy_above_hull_meV_per_atom": 15, "magnetic_order": "none"}, "notes_on_the_results": {"notes": ["Its heat of solution on In is 1.12 eV, counted from fcc Cu (space group Fm-3m). That is for the growth of the host that favours the solute most, with a chemical potential, counted from the element at 0 K, of −0.40 eV for In, in equilibrium with elemental Sb and solid InAs from the Materials Project. It would be 1.97 eV on Sb and 2.19 eV on As, in the growth that favours each. So those differences aren't site preferences. In a growth in which the host is poorest in In, the Cu prefers the site of In to that of Sb by 1.25 eV. In a growth in which the host is poorest in Sb, the Cu prefers the site of In to that of Sb by 0.44 eV. In a growth in which the host is poorest in As, the Cu prefers the site of In to that of Sb by 0.44 eV. None of the compounds of Cu that were calculated would form first in that growth, so the heat at saturation is the same. The higher that is, the less dissolves.", "Relaxing moves the nearest atoms: 1 As by 0.20 Å inwards; 3 Sb by 0.28 Å inwards on average. By the cell's stress and the host's bulk modulus, each atom of Cu would shrink the crystal by 24.3 Å³, or 74% of a mean atom's volume. For the fixed cell's strain, 0.04 eV has been taken off its energy there. For so large a misfit, larger cells changed the heats by up to 0.2 eV in our tests. The Cu has next to no moment.", "Only the neutral solute was calculated. The host's bands only touch or overlap slightly, so the real crystal may have a gap, and a charged solute may then cost less.", "The remaining notes are on the crystal's structure and ground state.", "The ground state's bands, in r²SCAN+rVV10, touch or overlap only slightly, and that functional can close a real gap."]}, "run_times": {"this_property": ["Choice of a supercell: 3 s on 16 vCPUs (AMD EPYC).", "r²SCAN+rVV10 single point, 9 runs: from 30 s (8 atoms, 576 k-points) to 4.5 min (48 atoms, 96 k-points) on 16 vCPUs (AMD EPYC), summing to 15 min.", "r²SCAN+rVV10 relaxation in a fixed cell, 6 runs (48 atoms, 15 k-points): from 58 s (4 steps) to 2.0 min (9 steps) on 16 vCPUs (AMD EPYC), summing to 8.1 min.", "Together these used 6.1 vCPU-hours.", "Its runs, timed or not, include those on the perfect crystal, but not any shared ones behind its elements' energies and its competing phases."]}}